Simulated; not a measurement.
{"material": "amorphous Ga₀.₉Zn₀.₁O₁.₄₅ on Si", "family": "amorphous insulators on silicon, germanium and other cubic channels", "design": {"channel": "Si", "host": "Ga", "guest": "Zn", "share": 0.1, "nitrogen": 0}, "what": "one periodic stack of amorphous Ga₀.₉Zn₀.₁O₁.₄₅ and Si(001), with two interfaces", "formula": "Ga50Zn6O97Si88", "method": "A stack is periodic, with two abrupt interfaces on Si(001), and has no native oxide, interlayer, hydrogen or fixed charge. The insulator has just enough extra anions to take the electrons of the faces' cut bonds. The insulator was melted and quenched between the faces by the learned potential PET-MAD, with every mass set to 25 u, under restraints that keep the channel whole, its back bonds free of anions, the anions apart and the film unpolarised. Then r²SCAN relaxed it for up to about eight steps at one k-point, with the channel's inner planes held, and lined up the two sides by the potentials at their atoms. The insulator's edges are medians over 6 cells of the glass alone, which PET-MAD quenched and r²SCAN relaxed. They are from PBE0 with 1/ε∞ of exact exchange, in one snapshot of PET-MAD's zero-point and 300 K vibrations. The channel's edges are HSE06's at r²SCAN's lattice, with the valence edge raised as spin–orbit coupling raises r²SCAN's. The code is our DFT code, but for the channel's lattice and spin–orbit shift and the glass's ε∞, which are VASP's.", "check_against_measurements": {"summary": "This method failed its check, against internal photoemission from one group on 12 channels and photoemission from seven groups on silicon. Between channels, a change in the insulator's conduction edge over the channel's valence edge was 0.68 eV off (root mean square), where 0.5 was allowed and predicting no change gives 0.70. A change of insulator was 0.69 eV off for electrons, against 0.64, and 0.87 for holes, against 0.92. Without silica, both were about twice as far off as predicting no change. Against internal photoemission, the conduction edges of insulators other than silica lay 0.5 eV too low on silicon, on average, and 0.5 eV too high on germanium. Barriers for holes were 0.7 eV too high on average, and Al₂O₃'s and HfO₂'s on silicon 0.9 to 2.3 eV too high. Nine of the alloy channels weren't compared, SiGe among them. The channel's gap, which the barrier for electrons subtracts, is unchecked, as are the density, the permittivity and the bonds.", "properties": {}}, "caveats": ["The potential feels no long-range field, and it sets where the ions near the interface end up, and so the interface's dipole. Melting eight pairs again in r²SCAN moved their mean barriers by up to 0.7 eV, and the standard errors leave that out.", "A stack has a gap if r²SCAN gives it over 0.3 eV at its one k-point. The others are averaged in, and the mean is unsound if they are the majority.", "By our own rule, a cell is partly crystallised if its cations' strongest Bragg peak is over half a perfect crystal's. Glassy ones have 0.15 to 0.4 of it, and some lie between.", "The hybrid's gaps of these glasses can miss those of real films by about 2 eV either way. Silica's is 9.9 eV against a measured 8.9 (Afanas'ev and Stesmans, 2000)."], "this_stack": {"electron_barrier_ev": null, "hole_barrier_ev": null, "r2scan_gap_at_one_k_point_ev": 0.09}, "mean_of_all_stacks": {"electron_barrier_ev": null, "hole_barrier_ev": null, "percent_with_a_gap": 20.0}, "partly_crystallised": false, "strongest_bragg_peak_of_the_cations": 0.21, "mean_atom_of_the_channel_faces": {"bonds_to_insulator_anions": 2.062, "bonds_to_insulator_cations": 0.0, "bonds_along_the_face": 0.0, "share_with_under_four_bonds": 0.0}, "largest_force_left_ev_angstrom": 0.027, "quench_ps": 15.6, "structure_from_learned_potential": {"lattice_angstrom": [[10.88, 0.0, 0.0], [0.0, 10.88, 0.0], [0.0, 0.0, 32.483]], "sites_fractional": [["Si", 0.0029, 0.9799, 0.426], ["Si", 0.2708, 0.2691, 0.4173], ["Si", 0.9962, 0.4935, 0.408], ["Si", 0.1994, 0.7005, 0.422], ["Si", 0.4993, 0.0125, 0.4275], ["Si", 0.7972, 0.2896, 0.4276], ["Si", 0.4854, 0.4805, 0.4205], ["Si", 0.713, 0.7146, 0.4152], ["Si", 0.127, 0.3649, 0.3725], ["Si", 0.3744, 0.1177, 0.3787], ["Si", 0.1237, 0.8659, 0.379], ["Si", 0.3671, 0.6195, 0.3805], ["Si", 0.6311, 0.3665, 0.3817], ["Si", 0.8835, 0.1256, 0.3843], ["Si", 0.6181, 0.8813, 0.3809], ["Si", 0.8655, 0.6248, 0.3729], ["Si", 0.9957, 0.2415, 0.335], ["Si", 0.2486, 0.9944, 0.3367], ["Si", 0.9974, 0.7512, 0.3346], ["Si", 0.2503, 0.4997, 0.3344], ["Si", 0.5024, 0.2454, 0.3373], ["Si", 0.7521, 0.0024, 0.339], ["Si", 0.4943, 0.7513, 0.338], ["Si", 0.7421, 0.4928, 0.3346], ["Si", 0.125, 0.125, 0.2931], ["Si", 0.375, 0.375, 0.2931], ["Si", 0.125, 0.625, 0.2931], ["Si", 0.375, 0.875, 0.2931], ["Si", 0.625, 0.125, 0.2931], ["Si", 0.875, 0.375, 0.2931], ["Si", 0.625, 0.625, 0.2931], ["Si", 0.875, 0.875, 0.2931], ["Si", 0.0, 0.0, 0.2512], ["Si", 0.25, 0.25, 0.2512], ["Si", 0.0, 0.5, 0.2512], ["Si", 0.25, 0.75, 0.2512], ["Si", 0.5, 0.0, 0.2512], ["Si", 0.75, 0.25, 0.2512], ["Si", 0.5, 0.5, 0.2512], ["Si", 0.75, 0.75, 0.2512], ["Si", 0.125, 0.375, 0.2093], ["Si", 0.375, 0.125, 0.2093], ["Si", 0.125, 0.875, 0.2093], ["Si", 0.375, 0.625, 0.2093], ["Si", 0.625, 0.375, 0.2093], ["Si", 0.875, 0.125, 0.2093], ["Si", 0.625, 0.875, 0.2093], ["Si", 0.875, 0.625, 0.2093], ["Si", 0.0, 0.25, 0.1675], ["Si", 0.25, 0.0, 0.1675], ["Si", 0.0, 0.75, 0.1675], ["Si", 0.25, 0.5, 0.1675], ["Si", 0.5, 0.25, 0.1675], ["Si", 0.75, 0.0, 0.1675], ["Si", 0.5, 0.75, 0.1675], ["Si", 0.75, 0.5, 0.1675], ["Si", 0.125, 0.125, 0.1256], ["Si", 0.375, 0.375, 0.1256], ["Si", 0.125, 0.625, 0.1256], ["Si", 0.375, 0.875, 0.1256], ["Si", 0.625, 0.125, 0.1256], ["Si", 0.875, 0.375, 0.1256], ["Si", 0.625, 0.625, 0.1256], ["Si", 0.875, 0.875, 0.1256], ["Si", 0.003, 0.0006, 0.0818], ["Si", 0.2505, 0.2503, 0.084], ["Si", 0.0012, 0.4998, 0.0824], ["Si", 0.2495, 0.7518, 0.0814], ["Si", 0.5043, 0.9972, 0.082], ["Si", 0.7546, 0.2462, 0.0825], ["Si", 0.496, 0.5043, 0.0854], ["Si", 0.7472, 0.7537, 0.083], ["Si", 0.1295, 0.3749, 0.0403], ["Si", 0.3797, 0.1281, 0.0429], ["Si", 0.1381, 0.8871, 0.0377], ["Si", 0.3747, 0.6234, 0.0401], ["Si", 0.6311, 0.3868, 0.047], ["Si", 0.8755, 0.119, 0.0374], ["Si", 0.6294, 0.8775, 0.0366], ["Si", 0.874, 0.628, 0.0423], ["Si", 0.0185, 0.2352, 0.999], ["Si", 0.2446, 0.0457, 0.992], ["Si", 0.9967, 0.7619, 0.0033], ["Si", 0.2878, 0.4636, 0.9976], ["Si", 0.5035, 0.2673, 0.0073], ["Si", 0.7876, 0.9655, 0.9901], ["Si", 0.5087, 0.7367, 0.9975], ["Si", 0.7191, 0.5313, 0.001], ["O", 0.0722, 0.0253, 0.4673], ["O", 0.9313, 0.4628, 0.6602], ["O", 0.5867, 0.1989, 0.9735], ["O", 0.4504, 0.2955, 0.9087], ["O", 0.199, 0.2282, 0.7881], ["Ga", 0.8972, 0.227, 0.5697], ["O", 0.4087, 0.8575, 0.5577], ["O", 0.3284, 0.6685, 0.62], ["O", 0.8644, 0.8508, 0.5378], ["O", 0.4201, 0.8762, 0.7706], ["O", 0.9087, 0.8721, 0.4407], ["O", 0.7399, 0.5796, 0.8414], ["O", 0.4984, 0.828, 0.6769], ["O", 0.2252, 0.7467, 0.4688], ["O", 0.1255, 0.1354, 0.9876], ["O", 0.6131, 0.9773, 0.8211], ["O", 0.4234, 0.2269, 0.6114], ["Zn", 0.6254, 0.7043, 0.7015], ["Zn", 0.3707, 0.4655, 0.5153], ["Ga", 0.3851, 0.2057, 0.5561], ["O", 0.4939, 0.4833, 0.4737], ["Ga", 0.6034, 0.6538, 0.8662], ["O", 0.7633, 0.251, 0.4741], ["O", 0.2694, 0.8567, 0.7011], ["O", 0.0793, 0.6856, 0.971], ["O", 0.9592, 0.7411, 0.7776], ["Ga", 0.0784, 0.3635, 0.6519], ["Ga", 0.258, 0.9321, 0.5682], ["Ga", 0.7544, 0.9554, 0.5636], ["Ga", 0.1166, 0.314, 0.7472], ["O", 0.5757, 0.043, 0.7389], ["O", 0.5781, 0.1384, 0.6623], ["Zn", 0.8132, 0.882, 0.9037], ["O", 0.0598, 0.5024, 0.5615], ["O", 0.3246, 0.9526, 0.6215], ["Ga", 0.8634, 0.8447, 0.7397], ["Ga", 0.3378, 0.3019, 0.8135], ["Ga", 0.6497, 0.4103, 0.5588], ["O", 0.5554, 0.6912, 0.8108], ["Zn", 0.9021, 0.6207, 0.8656], ["Ga", 0.9003, 0.128, 0.7947], ["O", 0.3992, 0.3654, 0.9896], ["O", 0.29, 0.1576, 0.8563], ["O", 0.5949, 0.5503, 0.7363], ["O", 0.1624, 0.9264, 0.8154], ["O", 0.5076, 0.7042, 0.5129], ["O", 0.4411, 0.3727, 0.6776], ["O", 0.8538, 0.6439, 0.5905], ["O", 0.3458, 0.4288, 0.7665], ["O", 0.777, 0.2208, 0.6185], ["O", 0.8245, 0.5004, 0.765], ["Ga", 0.6184, 0.2189, 0.919], ["Ga", 0.5441, 0.9299, 0.8733], ["O", 0.1002, 0.4954, 0.7483], ["O", 0.3714, 0.3766, 0.4221], ["Ga", 0.6849, 0.5967, 0.7847], ["O", 0.7455, 0.1976, 0.7832], ["O", 0.7052, 0.7747, 0.7524], ["O", 0.0309, 0.2706, 0.6069], ["Zn", 0.395, 0.4232, 0.6186], ["O", 0.57, 0.2357, 0.5488], ["Ga", 0.6954, 0.1131, 0.7019], ["O", 0.639, 0.9642, 0.5172], ["O", 0.2518, 0.6721, 0.8011], ["O", 0.4726, 0.5864, 0.8944], ["O", 0.4349, 0.7881, 0.9587], ["Ga", 0.9768, 0.5732, 0.7784], ["Ga", 0.9932, 0.8698, 0.8187], ["O", 0.9717, 0.2968, 0.9575], ["Ga", 0.1242, 0.3449, 0.564], ["O", 0.963, 0.5121, 0.9095], ["O", 0.2018, 0.658, 0.8913], ["O", 0.9788, 0.6571, 0.5088], ["O", 0.3467, 0.604, 0.7102], ["O", 0.8994, 0.9626, 0.7803], ["O", 0.2718, 0.0816, 0.5395], ["O", 0.8144, 0.9943, 0.7007], ["O", 0.757, 0.9984, 0.9425], ["Ga", 0.9286, 0.941, 0.6617], ["O", 0.0401, 0.2307, 0.531], ["Ga", 0.1474, 0.6982, 0.5146], ["Ga", 0.9651, 0.7935, 0.5813], ["Ga", 0.5885, 0.1247, 0.7914], ["O", 0.3942, 0.8505, 0.862], ["O", 0.3041, 0.0444, 0.9461], ["Ga", 0.5831, 0.8443, 0.7872], ["O", 0.2533, 0.486, 0.9469], ["O", 0.6484, 0.8052, 0.8884], ["O", 0.8925, 0.8544, 0.9823], ["Ga", 0.455, 0.4657, 0.7241], ["Ga", 0.1056, 0.5763, 0.9309], ["O", 0.5707, 0.117, 0.4535], ["O", 0.6088, 0.6056, 0.4257], ["Ga", 0.2215, 0.9866, 0.6676], ["O", 0.2101, 0.4402, 0.622], ["Ga", 0.158, 0.1016, 0.8276], ["O", 0.4801, 0.4905, 0.5682], ["O", 0.2305, 0.2345, 0.4634], ["O", 0.7545, 0.4657, 0.9592], ["O", 0.9402, 0.7879, 0.6913], ["Ga", 0.6174, 0.1624, 0.6056], ["O", 0.4906, 0.2501, 0.8013], ["O", 0.2902, 0.4288, 0.8526], ["O", 0.3389, 0.086, 0.6966], ["O", 0.6175, 0.6352, 0.9874], ["O", 0.0587, 0.6983, 0.6232], ["Ga", 0.1936, 0.5686, 0.8439], ["Ga", 0.1444, 0.1411, 0.4985], ["Ga", 0.8089, 0.3349, 0.7519], ["O", 0.6695, 0.4546, 0.6172], ["O", 0.1258, 0.8302, 0.5548], ["Ga", 0.3424, 0.7303, 0.6723], ["Ga", 0.3077, 0.8336, 0.8129], ["Ga", 0.1768, 0.5939, 0.598], ["O", 0.7385, 0.7253, 0.4664], ["O", 0.9016, 0.4021, 0.4344], ["Ga", 0.7859, 0.3661, 0.6491], ["O", 0.7948, 0.1119, 0.5456], ["O", 0.7536, 0.2833, 0.8971], ["Ga", 0.4938, 0.8838, 0.6149], ["Ga", 0.3806, 0.4464, 0.9028], ["O", 0.1519, 0.2895, 0.6943], ["O", 0.9955, 0.097, 0.8392], ["O", 0.2847, 0.3353, 0.5433], ["O", 0.0703, 0.0216, 0.6532], ["O", 0.9598, 0.2622, 0.7626], ["Ga", 0.3698, 0.1398, 0.9057], ["Ga", 0.8933, 0.5341, 0.5454], ["O", 0.7493, 0.6521, 0.6644], ["O", 0.8274, 0.3772, 0.5566], ["Ga", 0.9208, 0.644, 0.6553], ["O", 0.0325, 0.5443, 0.8303], ["O", 0.0943, 0.5901, 0.4307], ["O", 0.5667, 0.7292, 0.5996], ["Ga", 0.859, 0.379, 0.9271], ["O", 0.4306, 0.9183, 0.459], ["Ga", 0.6939, 0.6265, 0.6116], ["Ga", 0.2523, 0.5696, 0.7557], ["Ga", 0.424, 0.207, 0.6697], ["Zn", 0.3604, 0.7336, 0.91], ["Ga", 0.6168, 0.605, 0.486], ["Ga", 0.5006, 0.8724, 0.5069], ["Ga", 0.8825, 0.7863, 0.4871], ["Ga", 0.4345, 0.668, 0.5655], ["O", 0.5302, 0.0802, 0.8964], ["O", 0.6166, 0.9912, 0.5992], ["O", 0.7116, 0.5462, 0.5284], ["O", 0.925, 0.8054, 0.8661], ["O", 0.8673, 0.9063, 0.6106], ["O", 0.27, 0.6119, 0.5446], ["Ga", 0.6714, 0.1321, 0.5003], ["O", 0.749, 0.2874, 0.7014], ["Ga", 0.4286, 0.9498, 0.7182]]}, "structure_after_r2scan": {"lattice_angstrom": [[10.88, 0.0, 0.0], [0.0, 10.88, 0.0], [0.0, 0.0, 32.483]], "sites_fractional": [["Si", 0.0034, 0.9822, 0.426], ["Si", 0.2705, 0.2712, 0.4174], ["Si", 0.9965, 0.4951, 0.4078], ["Si", 0.1997, 0.7024, 0.4221], ["Si", 0.5017, 0.0128, 0.4275], ["Si", 0.7975, 0.2921, 0.4278], ["Si", 0.4845, 0.4827, 0.4209], ["Si", 0.7133, 0.716, 0.4153], ["Si", 0.1274, 0.3661, 0.3723], ["Si", 0.3748, 0.1183, 0.3791], ["Si", 0.1248, 0.8679, 0.3789], ["Si", 0.3667, 0.6228, 0.3801], ["Si", 0.632, 0.3682, 0.3816], ["Si", 0.8831, 0.1272, 0.3841], ["Si", 0.6195, 0.8823, 0.3808], ["Si", 0.8657, 0.627, 0.3729], ["Si", 0.9962, 0.2425, 0.3352], ["Si", 0.2496, 0.9958, 0.3368], ["Si", 0.9984, 0.7522, 0.335], ["Si", 0.2507, 0.5006, 0.3347], ["Si", 0.5028, 0.2463, 0.3379], ["Si", 0.7528, 0.0031, 0.3391], ["Si", 0.4954, 0.7521, 0.3381], ["Si", 0.7432, 0.4937, 0.3349], ["Si", 0.125, 0.125, 0.2931], ["Si", 0.375, 0.375, 0.2931], ["Si", 0.125, 0.625, 0.2931], ["Si", 0.375, 0.875, 0.2931], ["Si", 0.625, 0.125, 0.2931], ["Si", 0.875, 0.375, 0.2931], ["Si", 0.625, 0.625, 0.2931], ["Si", 0.875, 0.875, 0.2931], ["Si", 0.0, 0.0, 0.2512], ["Si", 0.25, 0.25, 0.2512], ["Si", 0.0, 0.5, 0.2512], ["Si", 0.25, 0.75, 0.2512], ["Si", 0.5, 0.0, 0.2512], ["Si", 0.75, 0.25, 0.2512], ["Si", 0.5, 0.5, 0.2512], ["Si", 0.75, 0.75, 0.2512], ["Si", 0.125, 0.375, 0.2093], ["Si", 0.375, 0.125, 0.2093], ["Si", 0.125, 0.875, 0.2093], ["Si", 0.375, 0.625, 0.2093], ["Si", 0.625, 0.375, 0.2093], ["Si", 0.875, 0.125, 0.2093], ["Si", 0.625, 0.875, 0.2093], ["Si", 0.875, 0.625, 0.2093], ["Si", 0.0, 0.25, 0.1675], ["Si", 0.25, 0.0, 0.1675], ["Si", 0.0, 0.75, 0.1675], ["Si", 0.25, 0.5, 0.1675], ["Si", 0.5, 0.25, 0.1675], ["Si", 0.75, 0.0, 0.1675], ["Si", 0.5, 0.75, 0.1675], ["Si", 0.75, 0.5, 0.1675], ["Si", 0.125, 0.125, 0.1256], ["Si", 0.375, 0.375, 0.1256], ["Si", 0.125, 0.625, 0.1256], ["Si", 0.375, 0.875, 0.1256], ["Si", 0.625, 0.125, 0.1256], ["Si", 0.875, 0.375, 0.1256], ["Si", 0.625, 0.625, 0.1256], ["Si", 0.875, 0.875, 0.1256], ["Si", 0.0025, 0.0011, 0.0819], ["Si", 0.2497, 0.2509, 0.0842], ["Si", 0.9999, 0.5008, 0.0827], ["Si", 0.2484, 0.7524, 0.0816], ["Si", 0.5035, 0.9978, 0.0821], ["Si", 0.7538, 0.2469, 0.0827], ["Si", 0.4957, 0.5042, 0.0854], ["Si", 0.7463, 0.7538, 0.0831], ["Si", 0.1267, 0.375, 0.0404], ["Si", 0.3783, 0.1282, 0.043], ["Si", 0.137, 0.8874, 0.0375], ["Si", 0.3727, 0.6235, 0.0402], ["Si", 0.6309, 0.3871, 0.0468], ["Si", 0.8737, 0.1195, 0.0373], ["Si", 0.6272, 0.8776, 0.0365], ["Si", 0.8722, 0.6276, 0.0422], ["Si", 0.0175, 0.2346, 0.9996], ["Si", 0.2422, 0.0456, 0.9933], ["Si", 0.9933, 0.7633, 0.0041], ["Si", 0.2856, 0.4632, 0.999], ["Si", 0.5012, 0.2685, 0.0081], ["Si", 0.7844, 0.9657, 0.9914], ["Si", 0.5078, 0.7357, 0.9983], ["Si", 0.7179, 0.5316, 0.0011], ["O", 0.073, 0.0281, 0.467], ["O", 0.9321, 0.4642, 0.6612], ["O", 0.5822, 0.1996, 0.9736], ["O", 0.447, 0.2959, 0.909], ["O", 0.1995, 0.2293, 0.7886], ["Ga", 0.8979, 0.2295, 0.5696], ["O", 0.4073, 0.8597, 0.5577], ["O", 0.3276, 0.6671, 0.6207], ["O", 0.8669, 0.8583, 0.5372], ["O", 0.4156, 0.879, 0.7717], ["O", 0.9075, 0.8756, 0.4401], ["O", 0.7359, 0.5817, 0.8424], ["O", 0.4984, 0.8299, 0.6775], ["O", 0.2248, 0.748, 0.4689], ["O", 0.1237, 0.1351, 0.9872], ["O", 0.6091, 0.9778, 0.8224], ["O", 0.4317, 0.2265, 0.6107], ["Zn", 0.6278, 0.7054, 0.7021], ["Zn", 0.3711, 0.4686, 0.5166], ["Ga", 0.3884, 0.2069, 0.5551], ["O", 0.4902, 0.4875, 0.4734], ["Ga", 0.5988, 0.6548, 0.8672], ["O", 0.7637, 0.2544, 0.4741], ["O", 0.2685, 0.8582, 0.7008], ["O", 0.074, 0.6882, 0.9708], ["O", 0.9585, 0.7429, 0.7784], ["Ga", 0.0784, 0.3641, 0.6523], ["Ga", 0.2565, 0.9344, 0.5681], ["Ga", 0.7543, 0.96, 0.5635], ["Ga", 0.1165, 0.3152, 0.7478], ["O", 0.574, 0.0442, 0.7407], ["O", 0.5774, 0.1392, 0.6643], ["Zn", 0.8117, 0.8814, 0.906], ["O", 0.0605, 0.5051, 0.56], ["O", 0.3229, 0.9551, 0.6213], ["Ga", 0.8618, 0.8494, 0.7414], ["Ga", 0.3367, 0.3035, 0.8151], ["Ga", 0.6525, 0.4109, 0.5585], ["O", 0.5526, 0.6934, 0.8116], ["Zn", 0.8979, 0.6187, 0.867], ["Ga", 0.8995, 0.1317, 0.7958], ["O", 0.3972, 0.3663, 0.9896], ["O", 0.2874, 0.1602, 0.8577], ["O", 0.5952, 0.5522, 0.7369], ["O", 0.1588, 0.9286, 0.8171], ["O", 0.5107, 0.7078, 0.5135], ["O", 0.4409, 0.3758, 0.6774], ["O", 0.8499, 0.6488, 0.5862], ["O", 0.3472, 0.431, 0.7677], ["O", 0.7732, 0.2256, 0.6183], ["O", 0.8237, 0.5025, 0.7663], ["Ga", 0.6154, 0.2191, 0.9195], ["Ga", 0.5417, 0.93, 0.8751], ["O", 0.1008, 0.4965, 0.7495], ["O", 0.3725, 0.3779, 0.4206], ["Ga", 0.6828, 0.5991, 0.7857], ["O", 0.7439, 0.1985, 0.7836], ["O", 0.7046, 0.7766, 0.754], ["O", 0.0303, 0.2724, 0.6072], ["Zn", 0.3965, 0.4296, 0.6192], ["O", 0.571, 0.2389, 0.5462], ["Ga", 0.6939, 0.1149, 0.7041], ["O", 0.6376, 0.9687, 0.5176], ["O", 0.2501, 0.6741, 0.8027], ["O", 0.4679, 0.5863, 0.8948], ["O", 0.4348, 0.7878, 0.9591], ["Ga", 0.9759, 0.5747, 0.779], ["Ga", 0.9911, 0.8676, 0.8201], ["O", 0.9705, 0.2955, 0.9577], ["Ga", 0.1255, 0.3476, 0.5646], ["O", 0.9615, 0.5104, 0.9101], ["O", 0.1982, 0.659, 0.8925], ["O", 0.9784, 0.6599, 0.507], ["O", 0.3459, 0.6059, 0.7112], ["O", 0.9001, 0.9654, 0.7824], ["O", 0.2709, 0.0831, 0.5389], ["O", 0.8134, 0.9956, 0.7021], ["O", 0.7525, 0.9993, 0.9437], ["Ga", 0.9267, 0.9436, 0.6625], ["O", 0.0415, 0.2332, 0.5311], ["Ga", 0.1463, 0.6999, 0.5149], ["Ga", 0.9609, 0.7936, 0.5817], ["Ga", 0.5871, 0.126, 0.7932], ["O", 0.3912, 0.8519, 0.8632], ["O", 0.3024, 0.0424, 0.9471], ["Ga", 0.5793, 0.8462, 0.7878], ["O", 0.2494, 0.486, 0.948], ["O", 0.6465, 0.8053, 0.8892], ["O", 0.8893, 0.855, 0.9822], ["Ga", 0.4547, 0.4678, 0.7245], ["Ga", 0.1023, 0.5763, 0.9321], ["O", 0.5747, 0.1178, 0.4525], ["O", 0.6083, 0.6073, 0.4253], ["Ga", 0.2209, 0.9887, 0.6676], ["O", 0.2089, 0.4393, 0.6208], ["Ga", 0.1558, 0.1049, 0.8289], ["O", 0.4808, 0.4939, 0.5683], ["O", 0.2297, 0.239, 0.4635], ["O", 0.7526, 0.4677, 0.9587], ["O", 0.9422, 0.7924, 0.6933], ["Ga", 0.6143, 0.1648, 0.6076], ["O", 0.49, 0.2517, 0.8035], ["O", 0.2877, 0.4299, 0.8536], ["O", 0.3389, 0.087, 0.6964], ["O", 0.6161, 0.635, 0.9872], ["O", 0.0544, 0.6964, 0.6237], ["Ga", 0.1909, 0.5696, 0.8452], ["Ga", 0.1454, 0.1431, 0.4987], ["Ga", 0.8073, 0.3374, 0.7526], ["O", 0.6722, 0.4604, 0.6169], ["O", 0.1244, 0.8298, 0.5555], ["Ga", 0.3435, 0.7313, 0.673], ["Ga", 0.3045, 0.8359, 0.8144], ["Ga", 0.1753, 0.5955, 0.5981], ["O", 0.738, 0.7291, 0.4663], ["O", 0.9022, 0.4041, 0.4339], ["Ga", 0.7841, 0.369, 0.6498], ["O", 0.7972, 0.1148, 0.5451], ["O", 0.7507, 0.2833, 0.8976], ["Ga", 0.4944, 0.8868, 0.6158], ["Ga", 0.377, 0.4465, 0.9043], ["O", 0.1537, 0.2922, 0.6948], ["O", 0.9942, 0.1086, 0.8406], ["O", 0.2861, 0.3364, 0.5436], ["O", 0.0685, 0.0246, 0.6551], ["O", 0.9586, 0.2633, 0.7623], ["Ga", 0.3671, 0.1402, 0.9072], ["Ga", 0.8932, 0.5358, 0.5437], ["O", 0.7539, 0.659, 0.6642], ["O", 0.8298, 0.3796, 0.5569], ["Ga", 0.9258, 0.6458, 0.6598], ["O", 0.03, 0.5471, 0.8311], ["O", 0.0964, 0.5907, 0.4296], ["O", 0.5663, 0.7318, 0.6003], ["Ga", 0.857, 0.3774, 0.928], ["O", 0.4315, 0.92, 0.4591], ["Ga", 0.6976, 0.632, 0.6117], ["Ga", 0.2533, 0.5715, 0.7572], ["Ga", 0.4228, 0.2095, 0.6697], ["Zn", 0.3558, 0.7341, 0.9114], ["Ga", 0.6158, 0.6079, 0.4857], ["Ga", 0.5005, 0.8757, 0.5075], ["Ga", 0.8824, 0.7909, 0.487], ["Ga", 0.4348, 0.6714, 0.566], ["O", 0.5268, 0.0809, 0.8971], ["O", 0.6168, 0.9946, 0.5996], ["O", 0.7128, 0.5399, 0.525], ["O", 0.9198, 0.8051, 0.8671], ["O", 0.8661, 0.908, 0.6112], ["O", 0.2704, 0.6153, 0.5448], ["Ga", 0.6692, 0.1384, 0.5011], ["O", 0.7486, 0.2893, 0.702], ["Ga", 0.4267, 0.951, 0.719]]}, "definitions": "The barrier for holes is the channel's valence edge less the insulator's, and that for electrons is the insulator's conduction edge less the channel's. By our own rule, the glass's valence edge passes over one filled level for every 20 anions, which in oxides usually puts it 0.2 to 0.7 eV under the highest, and with nitrogen can put it further. Its conduction edge passes over up to as many empty levels that are spread over fewer than ten atoms.", "notes_on_the_results": {"why_null": "Most of this design's stacks have no gap, so charge can cross their interfaces and pin the line-up. The mean barriers are left null, as are those of each stack with no gap."}, "run_times": ["r²SCAN and HSE06 on the channel's crystal in our DFT code (8 atoms): 26 s on 16 vCPUs (Intel Xeon).", "melt, quench and vibrations of the glass with PET-MAD, 6 runs (125 atoms): 3,439 to 6,053 s each on 4 vCPUs (AMD EPYC).", "r²SCAN relaxation of the glass in our DFT code, 6 runs (125 atoms): 181 to 2,548 s each on 16 vCPUs (AMD EPYC, Intel Xeon).", "levels of the glass in our DFT code, once with HSE06 and twice with dielectric-dependent PBE0, 6 runs (125 atoms): 420 to 865 s each on 16 vCPUs (AMD EPYC, Intel Xeon).", "melt and quench of the insulator on the channel with PET-MAD, 10 runs (241 atoms): 1,138 to 1,603 s each on 16 vCPUs (AMD EPYC).", "r²SCAN relaxation of the stack in our DFT code, 10 runs (241 atoms): 120 to 418 s each on 16 vCPUs (AMD EPYC, Intel Xeon)."]}